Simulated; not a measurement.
{"formula": "HfNBr", "space_group": "R-3m", "property": "phonon spectrum", "method": {"name": "harmonic phonons by finite displacements in r²SCAN+rVV10", "program": "The DFT code for the forces and phonopy 4.13 for the interpolation, with our own scripts for the force constants and sums", "known_error": "In our tests of r²SCAN on insulators without moments, the highest optical frequency at Γ, without any longitudinal shift, was typically 1.3% from the measured one (91 crystals) and the entropy at 298 K 1.2% (62), with nine in ten within about 6 and 4%, but one soft polar mode was 30% too low."}, "notes": ["The force constants are from frozen waves at 4 distinct wavevectors, on a superlattice that is at least 7 Å across.", "The LO–TO splitting is from Born charges and ε∞ found by perturbation theory with r²SCAN.", "The optical frequencies at Γ are without the shift of the longitudinal modes.", "The sums over the modes are given whether or not the crystal survives to each temperature, and leave out anharmonicity and thermal expansion.", "An instability between the calculated wavevectors could be missed, as could a weak one to a uniform strain.", "The Debye temperature is that of a Debye spectrum with the same mean frequency, and can lie far from the usual one, which rests on the sound waves.", "The dispersion's lines are in the reciprocal axes of the conventional cell, and run from Γ up to the wave that doubles the primitive cell. A point with * is interpolated, which is least sure for the lowest branches, and can make a real mode imaginary. At ζ = 0 the longitudinal modes have their shift for that direction. On a superlattice under 10 Å across, a low mode with * can be off by half or more, as one was in our test of HfVGe.", "Wavevectors q are in the reciprocal axes of the conventional cell.", "The values leave out spin–orbit coupling.", "The remaining notes are on the crystal's structure and ground state.", "The gap in r²SCAN+rVV10 is typically 20 to 30% too narrow, by our tests."], "caution": "Some of these results are doubtful; see the notes after them.", "values": {"has_imaginary_modes": false, "highest_frequency_cm-1": 722, "optical_frequencies_at_gamma_cm-1": [83, 83, 106, 106, 129, 129, 134, 181, 229, 521, 521, 608, 608, 609, 615], "highest_longitudinal_frequency_at_gamma_cm-1": 665, "frequencies_at_zone_boundary_cm-1": {"q = (0, 0, 3/2)": [12, 12, 28, 81, 81, 107, 107, 127, 128, 128, 197, 228, 521, 521, 608, 608, 609, 661], "q = (0, 1/2, 1)": [101, 110, 114, 116, 131, 140, 148, 148, 152, 156, 216, 229, 435, 471, 505, 609, 678, 717], "q = (1/2, 0, 1/2)": [101, 112, 112, 116, 131, 146, 146, 148, 152, 154, 217, 226, 435, 472, 505, 609, 678, 716]}, "dispersion_cm-1": {"(ζ, 0, 0)": {"ζ = 0": [0, 0, 0, 83, 83, 106, 123, 129, 129, 134, 181, 229, 521, 608, 608, 609, 615, 665], "ζ = 3/8*": [91, 99, 108, 113, 124, 140, 145, 146, 154, 165, 205, 219, 449, 484, 514, 609, 678, 720], "ζ = 3/4*": [66, 68, 99, 106, 112, 127, 128, 139, 160, 166, 193, 201, 480, 516, 537, 608, 675, 720], "ζ = 9/8*": [35, 38, 63, 86, 100, 109, 118, 131, 137, 147, 190, 216, 510, 555, 569, 608, 668, 673], "ζ = 3/2": [101, 110, 114, 116, 131, 140, 148, 148, 152, 156, 216, 229, 435, 471, 505, 609, 678, 717]}, "(ζ, ζ, 0)": {"ζ = 0": [0, 0, 0, 83, 83, 106, 123, 129, 129, 134, 181, 229, 521, 608, 608, 609, 615, 665], "ζ = 1/6*": [76, 88, 106, 112, 116, 128, 131, 147, 158, 172, 195, 196, 480, 505, 524, 608, 682, 714], "ζ = 1/4*": [106, 118, 121, 125, 137, 140, 144, 149, 151, 179, 204, 206, 456, 482, 498, 624, 672, 693], "ζ = 1/3*": [117, 117, 134, 137, 140, 140, 143, 144, 165, 192, 199, 200, 457, 458, 506, 654, 654, 665], "ζ = 1/2": [101, 110, 114, 116, 131, 140, 148, 148, 152, 156, 216, 229, 435, 471, 505, 609, 678, 717]}, "(0, 0, ζ)": {"ζ = 0": [0, 0, 0, 83, 83, 106, 106, 129, 129, 134, 193, 229, 521, 521, 608, 608, 609, 661], "ζ = 3/8*": [5, 5, 10, 83, 83, 106, 106, 129, 129, 133, 194, 228, 521, 521, 608, 608, 609, 661], "ζ = 3/4*": [8, 8, 19, 82, 82, 107, 107, 129, 129, 131, 195, 228, 521, 521, 608, 608, 609, 661], "ζ = 9/8*": [11, 11, 26, 81, 81, 107, 107, 128, 129, 129, 196, 228, 521, 521, 608, 608, 609, 661], "ζ = 3/2": [12, 12, 28, 81, 81, 107, 107, 127, 128, 128, 197, 228, 521, 521, 608, 608, 609, 661]}}, "density_of_states": {"bin_width_cm-1": 40, "percent_of_modes": [1, 3, 19, 28, 8, 8, 0, 0, 0, 0, 0, 6, 7, 3, 1, 6, 6, 5, 0]}, "mean_frequency_cm-1": 285, "mean_frequency_by_element_cm-1": {"Hf": 157, "N": 568, "Br": 131}, "debye_temperature_of_the_mean_frequency_K": 548, "widest_gap_cm-1": 206, "branch_groups": [{"branches": 12, "range_cm-1": [0, 229], "kinetic_energy_percent": {"Br": 50, "Hf": 49}}, {"branches": 6, "range_cm-1": [435, 722], "kinetic_energy_percent": {"N": 97}}], "zero_point_energy_meV_per_atom": 53.1, "vibrational_free_energy_meV_per_atom": {"50 K": 53, "100 K": 50, "200 K": 35, "298 K": 12, "600 K": -98, "1000 K": -301}, "vibrational_entropy_J_per_K_mol_atoms": {"50 K": 2.4, "100 K": 8.7, "200 K": 19.1, "298 K": 26.7, "600 K": 42.3, "1000 K": 54.5}, "isochoric_heat_capacity_J_per_K_mol_atoms": {"50 K": 5.7, "100 K": 12.2, "200 K": 17.7, "298 K": 20.5, "600 K": 23.5, "1000 K": 24.4}, "isochoric_specific_heat_at_298_K_J_per_g_K": 0.226, "mean_on_site_force_constant_N_per_m": {"Hf": 323, "N": 278, "Br": 86}, "rms_displacement_along_one_axis_at_298_K_Å": {"Hf": 0.065, "N": 0.073, "Br": 0.087}, "rms_displacement_along_one_axis_at_0_K_Å": {"Hf": 0.028, "N": 0.049, "Br": 0.042}, "rms_displacement_by_axis_at_298_K_Å": {"Hf": {"c": 0.072, "perpendicular to c": 0.061}, "N": {"c": 0.077, "perpendicular to c": 0.07}, "Br": {"c": 0.084, "perpendicular to c": 0.089}}}, "structure": {"cell": {"a": 3.603, "c": 29.341}, "sites": [["Hf", "6c", 0, 0, 0.2107], ["N", "6c", 0, 0, 0.1373], ["Br", "6c", 0, 0, 0.3887]], "relaxed_in": "r²SCAN+rVV10", "starting_structure": "a calculated one from the Materials Project"}, "ground_state": {"method": "r²SCAN+rVV10", "program": "dft", "energy_above_hull_meV_per_atom": 0, "magnetic_order": "none"}, "notes_on_the_results": {"notes": ["The zone's boundary is listed only where a wave doubles the cell. The softest mode there has 67% of its kinetic energy on Hf and 28% on Br, and moves the atoms mostly perpendicular to c.", "The displacements are rough, since they rest on long waves that slide layers, chains or molecules past one another."]}, "run_times": {"this_property": ["r²SCAN+rVV10 single point (6 atoms, 392 k-points): 8 s on 4 vCPUs (AMD EPYC).", "r²SCAN+rVV10 single point, 22 runs: from 10 s (6 atoms, 392 k-points) to 19 s (12 atoms, 196 k-points) on 16 vCPUs (AMD EPYC), summing to 5.4 min.", "r²SCAN DFPT permittivity and Born charges with their ground state (6 atoms, 169 k-points, further k-points of its own for the field's response): 20 s on 4 vCPUs (AMD EPYC).", "phonopy, phonon spectrum and thermal properties from given force constants (6 atoms): 3 s on 4 vCPUs (AMD EPYC).", "phonopy, phonon density of states from given force constants (6 atoms): 2 s on 4 vCPUs (AMD EPYC).", "phonopy, phonon dispersion from given force constants (6 atoms): 2 s on 4 vCPUs (AMD EPYC).", "Together these used 89 vCPU-minutes."]}}